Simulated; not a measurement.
{"property": "core-level binding energies and their shifts (XPS)", "surface": "β-Si₃N₄(0001) with 6.0 Si–H and 6.0 NH per nm²", "species": "O2 (oxygen), after a reaction on the surface. It has become HO2 (with H from the slab, bonded to the surface's Si). Within the slab 1 Si–H bond opened.", "structure_from": "r²SCAN+rVV10 in our DFT code relaxed it, after a search with a learned potential. That search was for the whole adsorbate and met this product on the way, so other products may lie lower, and the barrier to it wasn't calculated. In that functional it lies at -2.46 eV from the clean slab and the free adsorbate.", "series": ["Core levels of the products of the adsorption of oxidants on β-Si₃N₄(0001) with 6.0 Si–H and 6.0 NH per nm², changing the oxidant", "Core levels of the products of the adsorption of O2 on β-Si₃N₄(0001), changing how the surface is ended"], "slab": "The slab was cut from the bulk crystal, with five atomic planes. Its lowest layers are held at the bulk's places, and their cut bonds are capped with H. Its top was annealed with the learned potential PET-MAD-S 1.6, and r²SCAN+rVV10 then chose among several forms. Here its cell has 45 Si, 60 N, 36 H and 2 O in all, on 1.50 nm², which makes 0.67 of the added species per nm². The crystal's own narrow channels run straight through the slab, to its held back.", "definition": "A binding energy is the energy that takes one electron out of that atom's core shell, with the other electrons relaxed and the nuclei held, as in the main line of an X-ray photoelectron spectrum (XPS). It counts from the clean face's vacuum level, with the substrate's own lines held where they are on the clean face, as spectra are aligned in practice. A measured spectrum counts from the sample's Fermi level, and so lies several eV lower, so it's the distances between the lines here, the substrate's included, that compare with one. A shift is this line less the other, so that a positive one is a higher binding energy. Its initial-state part is the change in the depth of the shell's Kohn–Sham level without a hole, and its final-state part is the rest, which is negative where the hole is better screened. Satellites, multiplets and vibrations are left out.", "method": "Plane-wave PAW DFT in VASP 6.6.1, in r²SCAN, HSE06 and PBEsol, all on that one structure, with a cutoff of 450 eV, real-space projectors, Gaussian smearing of 0.05 eV, the Γ point, and the Coulomb kernel cut off across the vacuum. The PAW files are Si_GW, N_GW, H and O. Each energy is the difference of two self-consistent total energies, with and without the hole (ΔSCF). The hole is spherical and has no spin, and the rest of the core is frozen. The runs have no spin. The electron leaves the slab. Our own classical correction turns the thin slab, with a hole in every cell, into a thick solid with one hole. It treats the hole as a charge in a layered dielectric (after Komsa and Pasquarello, Phys. Rev. Lett. 110, 095505, 2013), whose permittivity is the slab's own answer to a field in r²SCAN. With a hole the bands' fillings are held, with few or no empty bands, so VASP's warnings of too few bands and of their order are expected. The energy is minimised until a step gains under 3 meV, or for at most 16 steps (twice, if those still gain over 30), in PBEsol from the ground state's orbitals, and then in each other functional from the last one's. That aims at the state which grows out of the ground state, though where the hole pulls an empty level down, electrons can drift into it. Charges are Bader's, from critic2, and count the hole's own. They're only a rough guide to a shift, since a hole makes its atom's basin swell, and the border between two atoms of one element moves easily. So a species' gain of Bader electrons overstates what the hole draws from the slab, most of all where its atom is bonded to the surface. A bond here is a distance within about 0.4 Å of the sum of two covalent radii.", "scale": "The calculation gives only differences, so each functional is made to match one measured line of each element, which no shift depends on: O 1s at 539.9 eV in H2O gas (as given by Ozaki et al., 2016); Si 2p3/2 at 107.1 eV in SiH4 gas (our estimate from the 107.3 eV that Ozaki et al., 2016 give for Si 2p, which we take for the doublet's centre); N 1s at 405.52 eV in NH3 gas (as given by Jana and Herbert, 2023).", "known_errors": "Our lab check was on OH, water and small molecules on oxides, half of them on TiO₂. r²SCAN missed 14 measured shifts between two lines of one element in one sample by 0.30 eV on average, or 11% of their mean size (HSE06 by 0.31 eV and PBEsol by 0.29 eV), and by 1.1 at most, and had the right sign in 14 of the 14 of 0.2 eV or more. It missed 4 distances between lines of unlike elements by 0.34 eV on average, or 0.16% (HSE06 by 0.26 eV and PBEsol by 0.53 eV), and by 0.5 at most. That met our own marks. It had no case like this one, with such a species on this sort of substrate, so these values' errors may be larger. On the molecules by which we chose the PAW files, r²SCAN's shifts differed on average from those of all-electron PySCF, whose whole core relaxes, by 0.03 eV for O (2%; 8 molecules; 0.05 eV in the final-state part alone), 0.18 eV for Si (7%; 6 molecules; 0.11 eV in the final-state part alone) and 0.04 eV for N (1%; 8 molecules; 0.02 eV in the final-state part alone). In tests on a few insulators and semiconductors, a line moved by 0.03 eV on average and 0.16 at most with the holes twice as far apart, at the same coverage (21 holes, in PBEsol); by 0.03 eV on average and 0.10 at most with a thicker slab (9 holes, in PBEsol); by 0.01 eV on average and 0.08 at most with a finer k-mesh (15 holes, in PBEsol); by 0.03 eV on average and 0.13 at most with a cutoff of 600 eV and exact projectors (9 holes, in r²SCAN). Between our thin slabs of one compound, the distance of the substrate's own lines from each other varies by up to about 0.4 eV (0.7 in SrTiO₃). No shift of a surface species from a free molecule was checked against measurements, and such a one also has the error of the face's vacuum level. The lines are for this coverage, and include the field of the species in the other cells. In three PBEsol tests outside metals, a quarter of the coverage moved a line by 0.14 to 0.37 eV, or 14 to 27% of the species' change to the vacuum level. A line also depends on its structure: bonds 0.02 Å shorter moved one molecule's Hf 4f by 0.22 eV.", "substrate": {"about": "Its own lines are of a hole on one atom near the clean slab's middle, which is only 3 Å under its outermost atoms, moved by their initial-state shifts to the mean of that element's atoms there.", "binding_energy_eV": {"Si 2p3/2": {"r²SCAN": 105.62, "HSE06": 105.61, "PBEsol": 105.51}, "N 1s": {"r²SCAN": 401.48, "HSE06": 401.49, "PBEsol": 401.62}}, "standard_deviation_of_those_atoms'_levels_in_r²SCAN_eV": {"Si": 0.02, "N": 0.11}, "electronic_permittivity_in_the_slab's_middle_in_r²SCAN": 4.1, "change_of_the_vacuum_level_from_the_clean_face's_in_r²SCAN_eV": 0.41}, "lines": [{"line": "O 1s", "atom": "O1", "which_is": "O in HO2, bonded to O, and to Si of the surface", "atoms_like_it_with_itself": 1, "bond_lengths_ang": {"O": [1.46], "surface Si": [1.67]}, "height_over_the_clean_face's_outermost_heavy_atom_ang": 1.2, "doubt": "Its energy was slow to settle, probably as electrons drifted into a level that the hole pulls down. So every functional's value may include some or all of that transfer, and a measured line may be split, or lie higher. ", "binding_energy_eV": {"r²SCAN": 537.2, "HSE06": 537.33, "PBEsol": 537.32}, "shifts": [{"from": "free H2O's O bonded to 2 H", "eV": {"r²SCAN": -2.7, "HSE06": -2.57, "PBEsol": -2.59}, "initial-state_part_in_r²SCAN_eV": 0.6, "final-state_part_in_r²SCAN_eV": -3.3}], "in_r²SCAN": {"bader_charge_without_and_with_the_hole_e": [-0.86, -0.48], "species'_gain_of_bader_electrons_with_the_hole": 0.36, "correction_for_the_hole's_images_already_included_eV": 1.96}}, {"line": "O 1s", "atom": "O2", "which_is": "O in HO2, bonded to H and O", "atoms_like_it_with_itself": 1, "bond_lengths_ang": {"H": [0.98], "O": [1.46]}, "hydrogen_bonds": ["donated to N, 1.92 Å from the H"], "height_over_the_clean_face's_outermost_heavy_atom_ang": 1.8, "doubt": "Its energy was slow to settle, probably as electrons drifted into a level that the hole pulls down. So every functional's value may include some or all of that transfer, and a measured line may be split, or lie higher. ", "binding_energy_eV": {"r²SCAN": 537.39, "HSE06": 537.63, "PBEsol": 537.41}, "shifts": [{"from": "free H2O's O bonded to 2 H", "eV": {"r²SCAN": -2.51, "HSE06": -2.27, "PBEsol": -2.49}, "initial-state_part_in_r²SCAN_eV": 0.82, "final-state_part_in_r²SCAN_eV": -3.33}], "in_r²SCAN": {"bader_charge_without_and_with_the_hole_e": [-0.62, -0.42], "species'_gain_of_bader_electrons_with_the_hole": 0.42, "correction_for_the_hole's_images_already_included_eV": 1.98}}, {"line": "Si 2p3/2", "atom": "Si3", "which_is": "surface Si bonded to 3 N, and to O of the species", "atoms_like_it_with_itself": 1, "bond_lengths_ang": {"N": [1.7, 1.71, 1.74], "species O": [1.67]}, "height_over_the_clean_face's_outermost_heavy_atom_ang": -0.2, "binding_energy_eV": {"r²SCAN": 105.9, "HSE06": 105.91, "PBEsol": 105.76}, "shifts": [{"from": "the substrate's own line", "eV": {"r²SCAN": 0.27, "HSE06": 0.3, "PBEsol": 0.25}, "initial-state_part_in_r²SCAN_eV": 0.0, "final-state_part_in_r²SCAN_eV": 0.27}], "in_r²SCAN": {"bader_charge_without_and_with_the_hole_e": [3.11, 3.14], "correction_for_the_hole's_images_already_included_eV": 1.88}}], "agreement_of_the_functionals": {"shifts_whose_sign_they_agree_on": 3, "shifts_whose_sign_they_disagree_on": 0, "their_mean_span": "0.14 eV, or 7% of the shifts' mean size"}, "clean_face's_top_atoms'_binding_energies_in_r²SCAN_eV": ["Si bonded to H and 3 N, 0.1 Å deep: 105.55", "Si bonded to 4 N, 1.6 Å deep: 105.75"], "structure": {"about": "In Å, with z along the outward normal. The atoms with lines are numbered, and the rest of the species and the slab's nearest atoms follow.", "cell_ang": [[13.158, 0.0, 0.0], [-6.579, 11.395, 0.0], [0.0, 0.0, 19.0]], "atoms": ["O1 0.00 0.00 0.00", "O2 -0.22 1.34 0.53", "Si3 0.93 0.05 -1.39", "H -0.89 1.66 -0.12", "N 1.90 1.44 -1.45", "N 1.96 -1.31 -1.26", "N -0.02 0.09 -2.84", "N -2.22 1.19 -1.43", "H -2.49 0.57 -0.68", "H 2.25 1.79 -0.56", "H -2.46 3.54 -0.23", "H -0.80 -2.31 -0.61", "Si -2.95 2.76 -1.40", "Si 0.93 0.08 -4.29", "Si 3.67 -1.05 -1.38", "Si 1.32 -2.91 -1.39", "Si -1.73 0.29 -2.82", "Si 2.44 2.30 -2.83", "N -0.38 -2.73 -1.43", "H 1.78 3.89 -0.22", "N 1.96 -1.30 -4.28", "N 1.95 1.49 -4.29", "H 4.13 -0.27 -0.22", "N -0.38 4.85 -1.44", "N 4.15 -0.28 -2.86", "H -0.83 5.18 -0.59"]}, "run_times": ["the ground state of a slab in VASP, in PBEsol and then r²SCAN and then HSE06, with its answer to a field (143 atoms): 940 s on 16 vCPUs (Intel Xeon).", "a core hole of a slab in VASP, in PBEsol and then r²SCAN and then HSE06, 3 runs (143 atoms): 539 to 1,130 s each on 16 vCPUs (Intel Xeon)."]}